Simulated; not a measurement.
{"material": "amorphous Hf₀.₉La₀.₁O₁.₉₅ on Si", "family": "amorphous insulators on silicon, germanium and other cubic channels", "design": {"channel": "Si", "host": "Hf", "guest": "La", "share": 0.1, "nitrogen": 0}, "what": "one cell of amorphous Hf₀.₉La₀.₁O₁.₉₅", "formula": "Hf32La4O70", "method": "Quenched from the melt with the learned potential PET-MAD, which also gave the vibrations, and relaxed with its cell in r²SCAN (our DFT code). The gap with vibrations is from one snapshot, so its difference from the gap at rest is noisy. A gap is at Γ. It passes over one filled level for every 20 anions, and up to as many empty ones that are spread over fewer than ten atoms. The optical permittivity is from r²SCAN in VASP.", "check_against_measurements": {"summary": "This method failed its check, against internal photoemission from one group on 12 channels and photoemission from seven groups on silicon. Between channels, a change in the insulator's conduction edge over the channel's valence edge was 0.68 eV off (root mean square), where 0.5 was allowed and predicting no change gives 0.70. A change of insulator was 0.69 eV off for electrons, against 0.64, and 0.87 for holes, against 0.92. Without silica, both were about twice as far off as predicting no change. Against internal photoemission, the conduction edges of insulators other than silica lay 0.5 eV too low on silicon, on average, and 0.5 eV too high on germanium. Barriers for holes were 0.7 eV too high on average, and Al₂O₃'s and HfO₂'s on silicon 0.9 to 2.3 eV too high. Nine of the alloy channels weren't compared, SiGe among them. The channel's gap, which the barrier for electrons subtracts, is unchecked, as are the density, the permittivity and the bonds.", "properties": {}}, "caveats": ["By our own rule, a cell is partly crystallised if its cations' strongest Bragg peak is over half a perfect crystal's. Glassy ones have 0.15 to 0.4 of it, and some lie between.", "The hybrid's gaps of these glasses can miss those of real films by about 2 eV either way. Silica's is 9.9 eV against a measured 8.9 (Afanas'ev and Stesmans, 2000)."], "quench_ps": 13.8, "partly_crystallised": false, "density_g_cm3": 8.746, "optical_permittivity_zz": 4.261, "gap_ev": {"r2scan": 4.603, "hse06": 5.749, "dielectric_dependent_pbe0": 6.36, "dielectric_dependent_pbe0_with_vibrations": 5.983}, "cations": {"Hf": {"anions_around": 6.375, "median_bond_angstrom": 2.102}, "La": {"anions_around": 7.5, "median_bond_angstrom": 2.499}}, "largest_force_left_ev_angstrom": 0.026, "structure_from_learned_potential": {"lattice_angstrom": [[11.201, 0.0, 0.0], [0.0, 11.201, 0.0], [0.0, 0.0, 11.201]], "sites_fractional": [["O", 0.4839, 0.0216, 0.3915], ["O", 0.4429, 0.9972, 0.0621], ["O", 0.9235, 0.8275, 0.7036], ["O", 0.5055, 0.0249, 0.7043], ["O", 0.9188, 0.6831, 0.1692], ["O", 0.4533, 0.8487, 0.5512], ["La", 0.987, 0.1496, 0.9706], ["La", 0.3335, 0.9492, 0.2366], ["Hf", 0.8468, 0.8663, 0.5354], ["O", 0.6403, 0.338, 0.383], ["Hf", 0.8442, 0.549, 0.4774], ["O", 0.078, 0.188, 0.6056], ["O", 0.6807, 0.8623, 0.1634], ["Hf", 0.1097, 0.4718, 0.9797], ["Hf", 0.693, 0.2491, 0.8701], ["O", 0.205, 0.8564, 0.0404], ["Hf", 0.5749, 0.7276, 0.1201], ["O", 0.0738, 0.6661, 0.9435], ["O", 0.1938, 0.0935, 0.0751], ["O", 0.4695, 0.5459, 0.156], ["Hf", 0.9023, 0.1525, 0.6076], ["Hf", 0.2725, 0.0001, 0.9421], ["Hf", 0.5373, 0.6872, 0.527], ["O", 0.5816, 0.8027, 0.9568], ["O", 0.4211, 0.1209, 0.8979], ["O", 0.7673, 0.0154, 0.6191], ["Hf", 0.0454, 0.6786, 0.7507], ["O", 0.671, 0.8432, 0.7707], ["O", 0.8871, 0.1755, 0.4278], ["O", 0.2479, 0.4192, 0.6216], ["Hf", 0.7818, 0.4697, 0.0305], ["O", 0.3745, 0.3921, 0.8322], ["O", 0.1432, 0.4255, 0.1657], ["O", 0.9517, 0.0509, 0.7677], ["La", 0.7941, 0.2628, 0.2521], ["O", 0.1143, 0.294, 0.9849], ["Hf", 0.1897, 0.1372, 0.4798], ["O", 0.5944, 0.1752, 0.5194], ["O", 0.8002, 0.3989, 0.5843], ["Hf", 0.4961, 0.2021, 0.3614], ["O", 0.6525, 0.5967, 0.0082], ["O", 0.5928, 0.1817, 0.2063], ["O", 0.374, 0.8658, 0.8624], ["Hf", 0.6433, 0.6725, 0.8382], ["Hf", 0.5772, 0.9869, 0.548], ["Hf", 0.6232, 0.3502, 0.5676], ["Hf", 0.534, 0.9572, 0.8711], ["O", 0.8517, 0.26, 0.7597], ["O", 0.9198, 0.4646, 0.3464], ["O", 0.9177, 0.8918, 0.9611], ["Hf", 0.8077, 0.7947, 0.26], ["O", 0.1777, 0.2824, 0.361], ["Hf", 0.3708, 0.5257, 0.7073], ["Hf", 0.2777, 0.8053, 0.5304], ["O", 0.1425, 0.8381, 0.8202], ["O", 0.8753, 0.719, 0.4262], ["O", 0.3484, 0.2155, 0.4985], ["O", 0.9541, 0.4866, 0.0735], ["O", 0.9466, 0.5774, 0.6221], ["O", 0.3574, 0.1643, 0.234], ["O", 0.9664, 0.905, 0.2038], ["O", 0.343, 0.319, 0.0742], ["Hf", 0.5785, 0.4973, 0.3031], ["Hf", 0.3168, 0.638, 0.2506], ["O", 0.705, 0.434, 0.1824], ["O", 0.6627, 0.5506, 0.4709], ["O", 0.6993, 0.0618, 0.8891], ["O", 0.4606, 0.6266, 0.3713], ["O", 0.1194, 0.7746, 0.606], ["O", 0.2231, 0.6216, 0.7727], ["Hf", 0.2735, 0.718, 0.9167], ["La", 0.3727, 0.2155, 0.7201], ["O", 0.4634, 0.4245, 0.5715], ["O", 0.8211, 0.6269, 0.8162], ["O", 0.1466, 0.6825, 0.1851], ["O", 0.0268, 0.476, 0.8179], ["O", 0.9852, 0.1671, 0.1945], ["O", 0.5891, 0.2763, 0.7295], ["Hf", 0.0325, 0.7954, 0.0718], ["O", 0.5647, 0.6098, 0.688], ["O", 0.4022, 0.7655, 0.1515], ["Hf", 0.2898, 0.4035, 0.451], ["O", 0.8195, 0.944, 0.3713], ["Hf", 0.4653, 0.1811, 0.0777], ["O", 0.6772, 0.6574, 0.2592], ["O", 0.1518, 0.034, 0.3398], ["O", 0.5614, 0.3137, 0.9875], ["O", 0.9906, 0.9878, 0.5279], ["O", 0.2708, 0.5551, 0.0155], ["Hf", 0.8684, 0.4561, 0.7465], ["Hf", 0.0417, 0.5469, 0.241], ["Hf", 0.4327, 0.4594, 0.9913], ["Hf", 0.9736, 0.0388, 0.3243], ["O", 0.4401, 0.6151, 0.8799], ["Hf", 0.8213, 0.9321, 0.8195], ["O", 0.2015, 0.537, 0.362], ["O", 0.2768, 0.7845, 0.3584], ["O", 0.3569, 0.6512, 0.5755], ["O", 0.7271, 0.4316, 0.8586], ["O", 0.427, 0.3823, 0.3321], ["O", 0.8126, 0.2815, 0.0187], ["Hf", 0.0969, 0.9559, 0.6948], ["O", 0.6697, 0.8195, 0.5178], ["Hf", 0.1969, 0.2509, 0.1721], ["O", 0.2388, 0.985, 0.5782], ["O", 0.1895, 0.0759, 0.8074]]}, "structure_after_r2scan": {"lattice_angstrom": [[10.839, -0.131, -0.184], [-0.131, 11.214, -0.062], [-0.184, -0.062, 11.545]], "sites_fractional": [["O", 0.4776, 0.0216, 0.3912], ["O", 0.4171, 0.0191, 0.0399], ["O", 0.9178, 0.8225, 0.6951], ["O", 0.5056, 0.027, 0.7033], ["O", 0.9133, 0.6766, 0.173], ["O", 0.4527, 0.8457, 0.5531], ["La", 0.9565, 0.1318, 0.9896], ["La", 0.3294, 0.9531, 0.2328], ["Hf", 0.8499, 0.866, 0.5316], ["O", 0.638, 0.3424, 0.3877], ["Hf", 0.8556, 0.5506, 0.4846], ["O", 0.0945, 0.1808, 0.6178], ["O", 0.6858, 0.8644, 0.1657], ["Hf", 0.0952, 0.4606, 0.9861], ["Hf", 0.6783, 0.2408, 0.8606], ["O", 0.2019, 0.8419, 0.0458], ["Hf", 0.5775, 0.7283, 0.1135], ["O", 0.0645, 0.6639, 0.9368], ["O", 0.1741, 0.0822, 0.0751], ["O", 0.4623, 0.5496, 0.1581], ["Hf", 0.9074, 0.1498, 0.6133], ["Hf", 0.253, 0.9838, 0.9487], ["Hf", 0.5344, 0.681, 0.5316], ["O", 0.6004, 0.8114, 0.9593], ["O", 0.5146, 0.1477, 0.9007], ["O", 0.7686, 0.0131, 0.6149], ["Hf", 0.0365, 0.6897, 0.7536], ["O", 0.6619, 0.8439, 0.7666], ["O", 0.9038, 0.1735, 0.4344], ["O", 0.2464, 0.4137, 0.6148], ["Hf", 0.7573, 0.4472, 0.0343], ["O", 0.381, 0.4006, 0.8274], ["O", 0.1433, 0.4212, 0.1676], ["O", 0.9625, 0.0478, 0.7665], ["La", 0.8043, 0.2734, 0.2733], ["O", 0.0972, 0.2835, 0.9987], ["Hf", 0.1907, 0.1427, 0.4794], ["O", 0.6027, 0.1749, 0.5156], ["O", 0.7998, 0.4035, 0.5844], ["Hf", 0.4963, 0.2017, 0.3598], ["O", 0.6458, 0.5908, 0.0046], ["O", 0.5987, 0.1836, 0.2125], ["O", 0.3768, 0.8651, 0.8709], ["Hf", 0.6413, 0.6752, 0.8406], ["Hf", 0.5757, 0.9886, 0.5498], ["Hf", 0.6193, 0.3535, 0.565], ["Hf", 0.5394, 0.9604, 0.8651], ["O", 0.8399, 0.2539, 0.7486], ["O", 0.9215, 0.4627, 0.3547], ["O", 0.9181, 0.8852, 0.9579], ["Hf", 0.809, 0.7905, 0.2644], ["O", 0.1777, 0.2804, 0.3593], ["Hf", 0.3596, 0.529, 0.7012], ["Hf", 0.2743, 0.8102, 0.5222], ["O", 0.1407, 0.8545, 0.8298], ["O", 0.8852, 0.7184, 0.4293], ["O", 0.3556, 0.2231, 0.5007], ["O", 0.9387, 0.4776, 0.078], ["O", 0.9588, 0.5742, 0.6308], ["O", 0.3582, 0.1658, 0.2258], ["O", 0.9688, 0.9, 0.2019], ["O", 0.3426, 0.3141, 0.0622], ["Hf", 0.5768, 0.5002, 0.3053], ["Hf", 0.3167, 0.6432, 0.2517], ["O", 0.7027, 0.4352, 0.194], ["O", 0.6702, 0.5603, 0.4702], ["O", 0.7284, 0.059, 0.8788], ["O", 0.4563, 0.6245, 0.3756], ["O", 0.126, 0.7888, 0.6183], ["O", 0.218, 0.6276, 0.7691], ["Hf", 0.2716, 0.7125, 0.9168], ["La", 0.3665, 0.2166, 0.7238], ["O", 0.4645, 0.4465, 0.5555], ["O", 0.8207, 0.6296, 0.8079], ["O", 0.1447, 0.6698, 0.1749], ["O", 0.0252, 0.4514, 0.8254], ["O", 0.9747, 0.1624, 0.2004], ["O", 0.5785, 0.2863, 0.7184], ["Hf", 0.0236, 0.7831, 0.0717], ["O", 0.5547, 0.612, 0.6938], ["O", 0.4078, 0.7722, 0.1572], ["Hf", 0.2923, 0.4096, 0.4459], ["O", 0.8214, 0.9402, 0.3713], ["Hf", 0.4786, 0.1939, 0.0764], ["O", 0.6713, 0.6603, 0.2572], ["O", 0.1558, 0.0306, 0.3448], ["O", 0.5735, 0.3428, 0.0022], ["O", 0.9969, 0.9874, 0.5331], ["O", 0.2628, 0.5476, 0.0034], ["Hf", 0.8656, 0.4509, 0.7488], ["Hf", 0.037, 0.5403, 0.2397], ["Hf", 0.4332, 0.468, 0.9885], ["Hf", 0.9745, 0.0344, 0.3221], ["O", 0.4404, 0.6263, 0.8882], ["Hf", 0.8272, 0.9249, 0.8122], ["O", 0.1975, 0.5399, 0.3586], ["O", 0.2711, 0.7892, 0.3526], ["O", 0.3435, 0.6524, 0.5703], ["O", 0.7284, 0.4249, 0.8576], ["O", 0.4218, 0.3796, 0.325], ["O", 0.7976, 0.2658, 0.0166], ["Hf", 0.1137, 0.9662, 0.6916], ["O", 0.6679, 0.8184, 0.515], ["Hf", 0.1953, 0.248, 0.1652], ["O", 0.2507, 0.9922, 0.5728], ["O", 0.2256, 0.0776, 0.8059]]}, "run_times": ["r²SCAN and HSE06 on the channel's crystal in our DFT code (8 atoms): 26 s on 16 vCPUs (Intel Xeon).", "melt, quench and vibrations of the glass with PET-MAD, 6 runs (106 atoms): 1,339 to 1,938 s each on 4 vCPUs (AMD EPYC).", "r²SCAN relaxation of the glass in our DFT code, 6 runs (106 atoms): 173 to 441 s each on 16 vCPUs (AMD EPYC, Intel Xeon).", "levels of the glass in our DFT code, once with HSE06 and twice with dielectric-dependent PBE0, 6 runs (106 atoms): 516 to 2,639 s each on 16 vCPUs (AMD EPYC, Intel Xeon).", "melt and quench of the insulator on the channel with PET-MAD, 10 runs (213 atoms): 608 to 1,658 s each on 16 vCPUs (AMD EPYC, Intel Xeon).", "r²SCAN relaxation of the stack in our DFT code, 10 runs (213 atoms): 136 to 218 s each on 16 vCPUs (AMD EPYC)."]}